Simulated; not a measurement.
{"formula": "TlCd2SbO6", "space_group": "R3", "property": "spin–orbit splittings at the band edges", "method": {"name": "r²SCAN with spin–orbit coupling", "program": "dft", "known_error": "In our tests on 11 semiconductors with no atom heavier than tellurium, r²SCAN's split-off energies were typically 5% under the measured ones (in Carrier and Wei, arXiv:cond-mat/0403409), while its gaps are usually too narrow, and its spin splittings have had only one test against measurement (Sakano et al., arXiv:1205.3005)."}, "notes": ["The bands, and so the gap, were made self-consistent with spin–orbit coupling, with no atom moved.", "Coordinates of k are in the reciprocal axes of the conventional cell.", "The remaining notes are on the crystal's structure and ground state.", "The gap of an oxide of Zn, Cd, In or tetravalent Sn in r²SCAN is often half the real one."], "caution": "Some of these results are doubtful; see the notes after them.", "values": {"r²SCAN_gap_without_the_coupling_eV": 0.59, "r²SCAN_gap_with_the_coupling_eV": 0.57, "valence_top_at": "near k = (0, 0, 0.62)", "conduction_bottom_at": "Γ", "valence_spin_splitting_meV": 36, "conduction_spin_splitting_meV": 0, "conduction_spin_splitting_coefficient_α_eV_Å": 0.06}, "structure": {"cell": {"a": 5.622, "c": 14.373}, "sites": [["Tl", "3a", 0, 0, 0], ["Cd", "3a", 0, 0, 0.2248], ["Cd", "3a", 0, 0, 0.7318], ["Sb", "3a", 0, 0, 0.5091], ["O", "9b", 0.02, 0.7328, 0.5988], ["O", "9b", 0.0528, 0.341, 0.1067]], "relaxed_in": "r²SCAN", "starting_structure": "a calculated one from the Alexandria database"}, "ground_state": {"method": "r²SCAN", "program": "dft", "energy_above_hull_meV_per_atom": 17, "magnetic_order": "none"}, "notes_on_the_results": {"notes": ["r²SCAN's gap with the coupling, 0.57 eV, is well under HSE06's with spin–orbit coupling, 1.47, which can make the spin splittings many times too large.", "Without the coupling, neither edge is a threefold level that lies clear of the other bands, so no split-off energy is given.", "Spins at the valence edge: the band's two branches lie 36 meV apart, with their spins along [0 0 1]. The edge is a valley away from the k-points at which time reversal makes them meet, so it has no linear coefficient. Of such points the band comes nearest to the edge at Γ, 48 meV lower, near which its branches part by 2αk, with α of 0.22 eV Å along [0 0 1] and next to nothing across it.", "Spins at the conduction edge: the band's two branches lie within 1 meV of each other. Near Γ they part by 2αk, with a linear coefficient α of 0.06 eV Å across [0 0 1] and next to nothing along it. The spins circle round the point at right angles to k, in Rashba's pattern. Their component along any one axis makes up at most 50% of their squared length, with each direction of k weighted by its splitting squared. Rashba's pattern makes up 100% of the spins' squared length, with the same weights."]}, "run_times": {"this_property": ["r²SCAN+SOC single point with band energies (10 atoms, 5×5×5 k-mesh, with a search for the band edges over many further k-points): 12 s on 16 vCPUs (Intel Xeon)."]}}